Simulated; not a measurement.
{"material": "PtSSe on SiH", "family": "stacked monolayers of unlike semiconductors", "design": {"first": "SiH", "second": "PtSSe"}, "what": "The band offsets of one monolayer on another. The barrier for an electron is the second sheet's conduction edge less the first's, and for a hole the first's valence edge less the second's. Where a sheet's two faces are of different elements, the one named last faces the other sheet. A polar sheet's free structure may be given either way up. No sheet's stability was tested. Structures are Cartesian, in Å.", "method": "Each free sheet is relaxed in r²SCAN+rVV10 within its structure type, after a rough relaxation in PBEsol. Its band edges against the vacuum are HSE06's, with r²SCAN's shift by spin–orbit coupling. A slightly strained common cell, relaxed in r²SCAN+rVV10, adds the dipole that joining makes. It stands for a twisted or incommensurate stack, on which the spacing and binding depend. The sheets' mixing of states and screening of each other are left out, as are excitons, and an alloy is one ordered cell. All is in VASP, without spin polarisation.", "check_against_measurements": {"summary": "No barrier for electrons was scored against a measurement in this family. Five between dichalcogenides of Mo, W or Pt were missed by 0.07 eV on average (Baranowski 2017, Li 2021, Catanzaro 2023, Zhao 2024, Zhang 2025). The one that was found for another sheet, from MoS₂ into BN, is converted from two measurements for holes that disagree (Xing 2020, Huberich 2026), and the calculation is 1.3 eV under their mean. The barrier for holes failed its check, mostly through doubtful measurements that it missed by up to 2.8 eV, as from WSe₂ into SnS₂ (Zribi 2019). It was 0.4 to 0.5 eV too small into BN from three dichalcogenides (Ulstrup 2019, Sushko 2020, Magorrian 2022), and 0.4 too large from MoSe₂ into PbI₂ (Xiao 2020). From WS₂ into GaS it is 0.97 eV, against 0.58 for stoichiometric GaS and 0.92 for a sulphur-poor film (Lu 2021). The least change below is a guess from those misses. No binding energy was checked.", "properties": {"barrier for electrons": {"bar": "unchecked", "least_change_taken_as_resolved": "0.6 eV"}}, "failed": {"barrier for holes": "an error in a change of 1.12 eV, against a bar of 0.35 and 1.07 for predicting no change, mostly through three doubtful measurements among nine"}}, "caution": "Some of these results are doubtful; see the notes after them.", "first": {"name": "SiH", "formula": "SiH", "structure_type": "a honeycomb capped on both sides", "edges_against_the_facing_vacuum_eV": {"r2SCAN": {"valence": -5.288, "conduction": -2.831}, "HSE06": {"valence": -5.566, "conduction": -2.642}, "HSE06_with_spin_orbit_shift": {"valence": -5.55, "conduction": -2.643}}, "edges_in_this_cell's_zone": ["Γ", "M"], "gap_eV": 2.907, "least_direct_gap_eV": 3.195, "vacuum_rise_from_far_to_facing_side_eV": -0.0, "before_relaxing": {"symbols": ["H", "Si", "Si", "H"], "cell": [[3.7074, 0.0, 0.0], [-1.8537, 3.210703, 0.0], [0.0, 0.0, 17.428893]], "positions": [[0.0, 0.0, 7.0], [0.0, 0.0, 8.42], [-0.0, 2.140468, 9.008893], [-0.0, 2.140468, 10.428893]]}, "relaxed": {"symbols": ["H", "Si", "Si", "H"], "cell": [[3.856507, 0.0, 0.0], [-1.928253, 3.339833, 0.0], [0.0, 0.0, 17.708693]], "positions": [[0.0, 0.0, 7.0], [0.0, 0.0, 8.491607], [0.0, 2.226555, 9.217086], [0.0, 2.226555, 10.708693]]}}, "second": {"name": "PtSSe", "formula": "PtSeS", "structure_type": "octahedra, like CdI₂", "edges_against_the_facing_vacuum_eV": {"r2SCAN": {"valence": -5.9, "conduction": -4.115}, "HSE06": {"valence": -6.179, "conduction": -3.911}, "HSE06_with_spin_orbit_shift": {"valence": -6.042, "conduction": -3.931}}, "edges_in_this_cell's_zone": ["Γ", "0.45 Å⁻¹ from Γ"], "gap_eV": 2.111, "least_direct_gap_eV": 2.29, "vacuum_rise_from_far_to_facing_side_eV": -0.744, "before_relaxing": {"symbols": ["S", "Pt", "Se"], "cell": [[3.4463, 0.0, 0.0], [-1.72315, 2.984583, 0.0], [0.0, 0.0, 16.970596]], "positions": [[-0.0, 1.989722, 7.0], [0.0, 0.0, 8.359818], [1.72315, 0.994861, 9.970596]]}, "relaxed": {"symbols": ["S", "Pt", "Se"], "cell": [[3.606292, 0.0, 0.0], [-1.803146, 3.12314, 0.0], [0.0, 0.0, 16.576884]], "positions": [[-0.0, 2.082093, 7.0], [-0.0, 0.0, 8.224162], [1.803146, 1.041047, 9.576884]]}}, "alignment": "type II, with electrons in PtSSe and holes in SiH, 1.67 eV apart", "barriers_from_first_into_second_eV": {"electron": -1.238, "hole": 0.442}, "stack": {"principal_strains": [[-0.0133, -0.0133], [0.0138, 0.0138]], "spacing_A": 2.765, "rigid_binding_meV_per_A2": 8.91, "rise_of_second_sheet_by_the_dipole_eV": 0.05, "before_relaxing": {"symbols": ["H", "Si", "Si", "H", "H", "Si", "Si", "H", "H", "Si", "Si", "H", "H", "Si", "Si", "H", "H", "Si", "Si", "H", "H", "Si", "Si", "H", "H", "Si", "Si", "H", "H", "Si", "Si", "H", "H", "Si", "Si", "H", "H", "Si", "Si", "H", "H", "Si", "Si", "H", "H", "Si", "Si", "H", "S", "Pt", "Se", "S", "Pt", "Se", "S", "Pt", "Se", "S", "Pt", "Se", "S", "Pt", "Se", "S", "Pt", "Se", "S", "Pt", "Se", "S", "Pt", "Se", "S", "Pt", "Se", "S", "Pt", "Se", "S", "Pt", "Se", "S", "Pt", "Se", "S", "Pt", "Se"], "cell": [[13.182207, 0.0, 0.0], [-6.591105, 11.416126, 0.0], [0.0, 0.0, 23.003577]], "positions": [[-3.295553, 9.513439, 7.0], [-3.295553, 9.513439, 8.491607], [-1.098519, 9.513439, 9.217086], [-1.098519, 9.513439, 10.708693], [-3.295553, 5.708063, 7.0], [-3.295553, 5.708063, 8.491607], [-1.098518, 5.708064, 9.217086], [-1.098518, 5.708064, 10.708693], [-1e-06, 7.610751, 7.0], [-1e-06, 7.610751, 8.491607], [2.197033, 7.610751, 9.217086], [2.197033, 7.610751, 10.708693], [3.29555, 9.513439, 7.0], [3.29555, 9.513439, 8.491607], [5.492585, 9.513439, 9.217086], [5.492585, 9.513439, 10.708693], [-1e-06, 3.805375, 7.0], [-1e-06, 3.805375, 8.491607], [2.197034, 3.805376, 9.217086], [2.197034, 3.805376, 10.708693], [3.295551, 5.708063, 7.0], [3.295551, 5.708063, 8.491607], [5.492585, 5.708064, 9.217086], [5.492585, 5.708064, 10.708693], [6.591102, 7.610751, 7.0], [6.591102, 7.610751, 8.491607], [-4.394071, 7.610751, 9.217086], [-4.394071, 7.610751, 10.708693], [0.0, 0.0, 7.0], [0.0, 0.0, 8.491607], [2.197034, 0.0, 9.217086], [2.197034, 0.0, 10.708693], [3.295551, 1.902688, 7.0], [3.295551, 1.902688, 8.491607], [5.492586, 1.902688, 9.217086], [5.492586, 1.902688, 10.708693], [6.591103, 3.805375, 7.0], [6.591103, 3.805375, 8.491607], [8.788137, 3.805376, 9.217086], [8.788137, 3.805376, 10.708693], [6.591104, 0.0, 7.0], [6.591104, 0.0, 8.491607], [8.788138, 0.0, 9.217086], [8.788138, 0.0, 10.708693], [9.886655, 1.902688, 7.0], [9.886655, 1.902688, 8.491607], [-1.098518, 1.902688, 9.217086], [-1.098518, 1.902688, 10.708693], [9.436143, 1.340885, 16.003577], [10.957167, 2.804491, 14.779415], [8.929135, 3.389933, 13.426693], [6.901103, 3.975376, 16.003577], [8.422127, 5.438981, 14.779415], [6.394094, 6.024424, 13.426693], [5.887088, 0.462721, 16.003577], [7.408111, 1.926327, 14.779415], [5.380079, 2.511769, 13.426693], [4.366063, 6.609866, 16.003577], [5.887086, 8.073472, 14.779415], [3.859054, 8.658914, 13.426693], [3.352048, 3.097212, 16.003577], [4.873071, 4.560818, 14.779415], [2.845039, 5.14626, 13.426693], [-4.253073, 11.000684, 16.003577], [3.859056, 1.048164, 14.779415], [1.831023, 1.633606, 13.426693], [1.831023, 9.244357, 16.003577], [3.352046, 10.707963, 14.779415], [1.324014, 11.293405, 13.426693], [0.817007, 5.731703, 16.003577], [2.338031, 7.195309, 14.779415], [0.309999, 7.780751, 13.426693], [-0.197008, 2.219049, 16.003577], [1.324015, 3.682654, 14.779415], [-0.704017, 4.268096, 13.426693], [5.380078, 10.122521, 16.003577], [0.31, 0.17, 14.779415], [11.464175, 0.755442, 13.426693], [-1.718033, 8.366194, 16.003577], [-0.197009, 9.829799, 14.779415], [-2.225042, 10.415241, 13.426693], [10.450159, 4.853539, 16.003577], [-1.211025, 6.317145, 14.779415], [-3.239057, 6.902587, 13.426693], [7.915119, 7.48803, 16.003577], [-3.746065, 8.951636, 14.779415], [7.40811, 9.537078, 13.426693]]}, "relaxed": {"symbols": ["H", "Si", "Si", "H", "H", "Si", "Si", "H", "H", "Si", "Si", "H", "H", "Si", "Si", "H", "H", "Si", "Si", "H", "H", "Si", "Si", "H", "H", "Si", "Si", "H", "H", "Si", "Si", "H", "H", "Si", "Si", "H", "H", "Si", "Si", "H", "H", "Si", "Si", "H", "H", "Si", "Si", "H", "S", "Pt", "Se", "S", "Pt", "Se", "S", "Pt", "Se", "S", "Pt", "Se", "S", "Pt", "Se", "S", "Pt", "Se", "S", "Pt", "Se", "S", "Pt", "Se", "S", "Pt", "Se", "S", "Pt", "Se", "S", "Pt", "Se", "S", "Pt", "Se", "S", "Pt", "Se"], "cell": [[13.182207, 0.0, 0.0], [-6.591105, 11.416126, 0.0], [0.0, 0.0, 23.013381]], "positions": [[-3.295323, 9.513431, 7.000957], [-3.295279, 9.513361, 8.491399], [-1.097236, 9.513311, 9.234344], [-1.096619, 9.512448, 10.725935], [9.886887, 5.708984, 7.00064], [9.886625, 5.70854, 8.490611], [-1.099279, 5.709152, 9.234754], [-1.099056, 5.710207, 10.726443], [0.000324, 7.610724, 7.000693], [0.000272, 7.610758, 8.490658], [2.197449, 7.609956, 9.235636], [2.197362, 7.610045, 10.72752], [3.295884, 9.512938, 7.000692], [3.2957, 9.513227, 8.490638], [5.492712, 9.51394, 9.235097], [5.492668, 9.513842, 10.726858], [-3e-05, 3.80589, 7.000719], [-9.9e-05, 3.805984, 8.490796], [2.196836, 3.805115, 9.234616], [2.19594, 3.803948, 10.726224], [3.294803, 5.707879, 7.000842], [3.295091, 5.707815, 8.490984], [5.490512, 5.707182, 9.231749], [5.48942, 5.706786, 10.722726], [6.590748, 7.610886, 7.000799], [6.59062, 7.610523, 8.491008], [8.787388, 7.610718, 9.233897], [8.786224, 7.611902, 10.725328], [8.9e-05, 4.6e-05, 7.001364], [1.3e-05, 0.000133, 8.491841], [2.196893, -0.000509, 9.234992], [2.197345, -0.001219, 10.726695], [3.295058, 1.902398, 7.000621], [3.295523, 1.902484, 8.490502], [5.493251, 1.900835, 9.229686], [5.493208, 1.899725, 10.720074], [6.590618, 3.805396, 7.0], [6.59085, 3.805217, 8.489398], [8.787891, 3.806995, 9.228824], [8.787381, 3.807751, 10.718922], [6.591624, -0.000738, 7.000545], [6.591657, -0.000327, 8.490427], [8.789223, 0.000326, 9.23131], [8.79145, 0.000395, 10.722148], [9.887238, 1.90292, 7.00024], [9.886833, 1.903117, 8.489846], [12.084341, 1.903586, 9.233697], [12.084821, 1.904938, 10.725064], [9.437156, 1.342138, 16.012394], [10.957944, 2.804685, 14.813305], [8.930327, 3.38746, 13.498412], [6.900588, 3.975186, 16.013381], [8.423602, 5.439779, 14.813939], [6.397917, 6.025828, 13.492547], [5.884783, 0.46102, 16.011829], [7.408046, 1.925369, 14.815185], [5.379127, 2.51588, 13.496341], [4.365265, 6.611742, 16.011996], [5.887222, 8.074496, 14.809853], [3.857684, 8.65886, 13.48663], [3.353149, 3.097791, 16.012152], [4.872141, 4.562336, 14.813668], [2.845697, 5.149801, 13.487142], [-4.252619, 11.001253, 16.011464], [3.85812, 1.047324, 14.811449], [1.830258, 1.63589, 13.486634], [1.829906, 9.243178, 16.012055], [3.351297, 10.706951, 14.812686], [1.319288, 11.29234, 13.493733], [0.815784, 5.732258, 16.011623], [2.33834, 7.196039, 14.810516], [0.308958, 7.780257, 13.4855], [-0.195179, 2.218052, 16.011327], [1.324042, 3.682593, 14.810488], [-0.702419, 4.266273, 13.487472], [5.380157, 10.122897, 16.011099], [0.310678, 0.169425, 14.810274], [11.462453, 0.752472, 13.48972], [-1.717586, 8.364508, 16.012393], [-0.198378, 9.828892, 14.811818], [-2.227199, 10.416493, 13.48805], [-2.730746, 4.853135, 16.012964], [-1.210364, 6.317104, 14.810977], [-3.235134, 6.900494, 13.488616], [7.915316, 7.487472, 16.011814], [-3.746853, 8.951429, 14.810446], [7.409379, 9.53688, 13.485277]]}}, "notes_on_the_results": {"warnings": ["One barrier is too near zero for this method to settle the type of alignment."]}, "run_times": ["r²SCAN+rVV10 relaxation of a free sheet in VASP, on 8×8 k-points (4 atoms): 206 s on 16 vCPUs (AMD EPYC).", "r²SCAN and HSE06 bands of a free sheet in VASP, on 12×12 k-points (4 atoms): 108 s on 16 vCPUs (Intel Xeon).", "r²SCAN bands of a free sheet with spin–orbit coupling in VASP, on 24×24 k-points (4 atoms): 93 s on 16 vCPUs (AMD EPYC).", "r²SCAN+rVV10 relaxation of a free sheet in VASP, on 9×9 k-points (3 atoms): 334 s on 16 vCPUs (Intel Xeon).", "r²SCAN and HSE06 bands of a free sheet in VASP, on 18×18 k-points (3 atoms): 274 s on 16 vCPUs (AMD EPYC).", "r²SCAN bands of a free sheet with spin–orbit coupling in VASP, on 36×36 k-points (3 atoms): 374 s on 16 vCPUs (Intel Xeon).", "r²SCAN+rVV10 search for the stack's spacing in VASP, on 2×2 k-points (87 atoms): 316 s on 60 vCPUs (AMD EPYC).", "r²SCAN+rVV10 relaxation of the stack in VASP, on 2×2 k-points (87 atoms): 749 s on 60 vCPUs (AMD EPYC).", "r²SCAN+rVV10 energy and dipole of the stack in VASP, on 2×2 k-points (87 atoms): 473 s on 60 vCPUs (AMD EPYC).", "r²SCAN+rVV10 energy and dipole of the stack's lower sheet in VASP, on 2×2 k-points (48 atoms): 210 s on 60 vCPUs (Intel Xeon).", "r²SCAN+rVV10 energy and dipole of the stack's upper sheet in VASP, on 2×2 k-points (39 atoms): 209 s on 60 vCPUs (Intel Xeon)."]}